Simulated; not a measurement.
{"material": "Mo(110) on CuAlO₂(01−12) (delafossite structure)", "family": "metal films on ceramics with which they would react", "design": {"metal": "Mo(110)", "substrate": "CuAlO2(01-12)"}, "interface": "Mo(110) on CuAlO₂(01−12) (delafossite structure)", "metal_structure": "bcc", "model": "A clean film on a clean face, at 0 K. It is strained to a common cell with at least six of its atoms to a layer, and never to a smaller one or a multiple of that, even where the two lattices match, so it usually meets the face at many different sites. The work of adhesion is the work to part them, or twice the metal's surface energy if that is less. The contact angle follows from it by the Young–Dupré equation.", "method": "r²SCAN+rVV10 with PAW at 450 eV, in the DFT code. The learned potential PET-MAD searched for the face's reconstruction and the film's placing, and DFT relaxed the lowest that it found, with the ceramic's lower half held and the film's outer layers rigid. There is no dipole correction. Each material's crystal and surface energy, and an insulator's band edges, were calculated once beforehand, and aren't among this design's timed runs.", "check_against_measurements": {"summary": "This method failed its check. On 45 pairs that would react, changes in the work of adhesion were 1.3 J/m² from those of liquid drops, mostly read at second hand, where 0.45 was allowed and predicting none gives 0.94. Under half of the large changes had the right sign. The drops' works were divided by 0.78, for temperature. A real drop lies on the products of its reaction, while this film lies on the unreacted crystal. The angle was not scored, and the height and any barrier are unchecked.", "properties": {}}, "caution": "Some of these results are doubtful; see the notes after them.", "work_of_adhesion_J_per_m2": 2.11, "work_to_part_J_per_m2": 2.11, "work_to_part_before_sides_relax_J_per_m2": 4.23, "work_to_part_by_PET_MAD_J_per_m2": 1.51, "given_back_as_sides_relax_J_per_m2": {"film": 0.15, "ceramic": 1.97}, "contact_angle_degrees": 112, "metal_surface_energy_J_per_m2": 3.37, "ceramic_surface_energy_mean_of_both_faces_J_per_m2": 1.3, "first_layer_above_highest_ceramic_atom_angstrom": 1.82, "first_layer_to_nearest_ceramic_atom": {"Mo–O": {"least_angstrom": 2.14, "mean_angstrom": 2.74, "film_atoms": 12, "film_atoms_near_the_least": 7, "near_means_within_angstrom": 0.35}, "Mo–Al": {"least_angstrom": 3.01, "mean_angstrom": 3.4, "film_atoms": 12, "film_atoms_near_the_least": 6, "near_means_within_angstrom": 0.35}, "Mo–Cu": {"least_angstrom": 2.5, "mean_angstrom": 2.74, "film_atoms": 12, "film_atoms_near_the_least": 9, "near_means_within_angstrom": 0.35}}, "in_the_top_angstrom_of_a_cell_of_the_bare_face": "2 O, 1 Cu and 1 Al", "area_angstrom2": 83.3, "film_principal_strains": [0.0035, -0.0105], "angle_as_laid_between_film_shortest_in_plane_bond_and_face_shortest_repeat_degrees": 46.0, "k_mesh": [3, 3, 1], "electron_barrier_with_HSE06_edges_eV": 1.96, "ceramic_HSE06_gap_on_its_mesh_eV": 3.52, "barrier_range_over_the_middle_atoms_eV": 0.47, "barrier_definition": "The bulk's HSE06 conduction edge, lined up on the electrostatic potential at the slab's middle atoms, less the slab's r²SCAN+rVV10 Fermi level. The range is the span of those atoms' line-ups. That span is between single sites of a thin, relaxed slab, and isn't the mean's error. In 173 test designs the innermost atoms alone moved the mean by at most about 0.25 eV.", "bulk_HSE06_and_r2SCAN_edges_seconds_on_16_CPUs": 15, "crystals": ["CuAlO₂ is indexed in R-3m, with a = 2.836 Å, c = 16.919 Å, as DFT relaxed it. It started from the Materials Project's entry mp-3748, which PET-MAD relaxed first."], "structure_relaxed_by_PET_MAD": {"cell_angstrom": [[-5.671, 5.872, 0.0], [-8.507, -5.872, 0.0], [0.0, 0.0, 28.13]], "elements": ["O", "O", "O", "O", "O", "Al", "Al", "Al", "Al", "Al", "Cu", "Cu", "Cu", "Cu", "Cu", "O", "O", "O", "O", "O", "O", "O", "O", "O", "O", "Al", "Al", "Al", "Al", "Al", "Cu", "Cu", "Cu", "Cu", "Cu", "O", "O", "O", "O", "O", "O", "O", "O", "O", "O", "Cu", "Cu", "Cu", "Cu", "Cu", "Al", "Al", "Al", "Al", "Al", "O", "O", "O", "O", "O", "O", "O", "O", "O", "O", "Al", "Al", "Al", "Al", "Al", "Cu", "Cu", "Cu", "Cu", "Cu", "O", "O", "O", "O", "O", "Mo", "Mo", "Mo", "Mo", "Mo", "Mo", "Mo", "Mo", "Mo", "Mo", "Mo", "Mo", "Mo", "Mo", "Mo", "Mo", "Mo", "Mo", "Mo", "Mo", "Mo", "Mo", "Mo", "Mo", "Mo", "Mo", "Mo", "Mo", "Mo", "Mo", "Mo", "Mo", "Mo", "Mo", "Mo", "Mo", "Mo", "Mo", "Mo", "Mo", "Mo", "Mo", "Mo", "Mo", "Mo", "Mo", "Mo", "Mo"], "positions_angstrom": [[-5.672, -2.733, 5.5], [-8.507, 3.139, 5.5], [-5.672, 3.139, 5.5], [-11.343, -2.733, 5.5], [-8.507, -2.733, 5.5], [-4.254, -1.77, 6.074], [-7.089, 4.103, 6.074], [-4.254, 4.103, 6.074], [-9.925, -1.77, 6.074], [-7.089, -1.77, 6.074], [-11.342, 1.36, 6.016], [-8.507, 1.36, 6.016], [-5.671, 1.36, 6.016], [-2.836, 1.36, 6.016], [-8.507, -4.512, 6.016], [-5.671, -0.469, 6.424], [-2.836, -0.469, 6.424], [-5.671, 5.404, 6.424], [-11.342, -0.469, 6.424], [-8.507, -0.469, 6.424], [-4.254, -2.028, 7.895], [-7.089, 3.844, 7.895], [-4.254, 3.844, 7.895], [-9.925, -2.028, 7.895], [-7.089, -2.028, 7.895], [-5.671, -0.855, 8.34], [-2.836, -0.855, 8.34], [-5.671, 5.018, 8.34], [-11.342, -0.855, 8.34], [-8.507, -0.855, 8.34], [-9.924, 2.053, 8.383], [-7.089, 2.053, 8.383], [-4.253, 2.053, 8.383], [-9.924, -3.819, 8.383], [-7.089, -3.819, 8.383], [-9.924, 0.271, 8.871], [-7.089, 0.271, 8.871], [-4.253, 0.271, 8.871], [-1.418, 0.271, 8.871], [-12.76, 0.271, 8.871], [-5.675, -1.34, 10.209], [-2.844, -1.334, 10.196], [-5.668, 4.545, 10.194], [-11.34, -1.34, 10.205], [-8.505, -1.345, 10.21], [-5.69, -3.13, 10.723], [-8.526, 2.752, 10.663], [-5.652, 2.751, 10.645], [-2.812, 2.731, 10.696], [-8.504, -3.141, 10.749], [-4.256, -0.215, 10.73], [-1.415, -0.228, 10.737], [-12.76, -0.221, 10.742], [-9.925, -0.212, 10.725], [-7.09, -0.194, 10.713], [-11.372, 0.97, 11.307], [-8.53, 1.0, 11.236], [-5.647, 0.998, 11.226], [-2.805, 0.957, 11.287], [-8.511, -4.918, 11.365], [-4.287, -0.679, 12.571], [-1.435, -0.792, 12.529], [-12.745, -0.769, 12.55], [-9.905, -0.666, 12.532], [-7.089, -0.574, 12.514], [-11.348, 0.41, 13.116], [-8.504, 0.561, 13.067], [-5.647, 0.592, 13.06], [-2.838, 0.391, 13.075], [-8.512, -5.588, 13.148], [-4.454, -2.265, 13.862], [-7.373, 3.642, 13.971], [-4.189, 3.713, 14.004], [-9.683, -1.852, 14.036], [-6.916, -1.747, 13.993], [-9.958, 1.437, 13.839], [-7.083, 1.571, 13.73], [-4.161, 1.554, 13.68], [-9.929, -4.835, 14.119], [-7.093, -4.691, 14.074], [-6.978, 1.074, 15.848], [-8.893, 3.085, 16.064], [-9.981, 0.59, 15.917], [-11.224, -1.813, 16.113], [-10.823, 5.026, 16.014], [-12.044, 2.527, 15.864], [-13.019, 0.06, 15.935], [-14.308, -2.282, 16.104], [-13.876, 4.548, 16.102], [-15.15, 2.125, 15.901], [-16.147, -0.357, 15.905], [-18.192, 1.637, 15.784], [-5.451, 1.346, 18.13], [-7.367, 3.29, 18.149], [-8.53, 0.858, 18.149], [-9.696, -1.587, 18.222], [-9.226, 5.311, 18.107], [-10.429, 2.798, 18.131], [-11.601, 0.377, 18.139], [-12.789, -2.103, 18.196], [-12.282, 4.774, 18.159], [-13.48, 2.301, 18.103], [-14.672, -0.095, 18.12], [-16.551, 1.829, 18.112], [-6.991, 1.101, 20.407], [-8.881, 3.058, 20.407], [-10.062, 0.612, 20.407], [-11.244, -1.835, 20.407], [-10.771, 5.016, 20.407], [-11.953, 2.569, 20.407], [-13.134, 0.122, 20.407], [-14.316, -2.324, 20.407], [-13.843, 4.526, 20.407], [-15.025, 2.08, 20.407], [-16.206, -0.367, 20.407], [-18.096, 1.59, 20.407], [-5.455, 1.346, 22.63], [-7.345, 3.303, 22.63], [-8.526, 0.856, 22.63], [-9.708, -1.59, 22.63], [-9.235, 5.26, 22.63], [-10.417, 2.814, 22.63], [-11.598, 0.367, 22.63], [-12.78, -2.08, 22.63], [-12.307, 4.771, 22.63], [-13.489, 2.324, 22.63], [-14.67, -0.122, 22.63], [-16.561, 1.835, 22.63]]}, "structure_relaxed_by_DFT": {"cell_angstrom": [[-5.671, 5.872, 0.0], [-8.507, -5.872, 0.0], [0.0, 0.0, 28.13]], "elements": ["O", "O", "O", "O", "O", "Al", "Al", "Al", "Al", "Al", "Cu", "Cu", "Cu", "Cu", "Cu", "O", "O", "O", "O", "O", "O", "O", "O", "O", "O", "Al", "Al", "Al", "Al", "Al", "Cu", "Cu", "Cu", "Cu", "Cu", "O", "O", "O", "O", "O", "O", "O", "O", "O", "O", "Cu", "Cu", "Cu", "Cu", "Cu", "Al", "Al", "Al", "Al", "Al", "O", "O", "O", "O", "O", "O", "O", "O", "O", "O", "Al", "Al", "Al", "Al", "Al", "Cu", "Cu", "Cu", "Cu", "Cu", "O", "O", "O", "O", "O", "Mo", "Mo", "Mo", "Mo", "Mo", "Mo", "Mo", "Mo", "Mo", "Mo", "Mo", "Mo", "Mo", "Mo", "Mo", "Mo", "Mo", "Mo", "Mo", "Mo", "Mo", "Mo", "Mo", "Mo", "Mo", "Mo", "Mo", "Mo", "Mo", "Mo", "Mo", "Mo", "Mo", "Mo", "Mo", "Mo", "Mo", "Mo", "Mo", "Mo", "Mo", "Mo", "Mo", "Mo", "Mo", "Mo", "Mo", "Mo"], "positions_angstrom": [[-5.672, -2.733, 5.5], [-8.507, 3.139, 5.5], [-5.672, 3.139, 5.5], [-11.343, -2.733, 5.5], [-8.507, -2.733, 5.5], [-4.254, -1.77, 6.074], [-7.089, 4.103, 6.074], [-4.254, 4.103, 6.074], [-9.925, -1.77, 6.074], [-7.089, -1.77, 6.074], [-11.342, 1.36, 6.016], [-8.507, 1.36, 6.016], [-5.671, 1.36, 6.016], [-2.836, 1.36, 6.016], [-8.507, -4.512, 6.016], [-5.671, -0.469, 6.424], [-2.836, -0.469, 6.424], [-5.671, 5.404, 6.424], [-11.342, -0.469, 6.424], [-8.507, -0.469, 6.424], [-4.254, -2.028, 7.895], [-7.089, 3.844, 7.895], [-4.254, 3.844, 7.895], [-9.925, -2.028, 7.895], [-7.089, -2.028, 7.895], [-5.671, -0.855, 8.34], [-2.836, -0.855, 8.34], [-5.671, 5.018, 8.34], [-11.342, -0.855, 8.34], [-8.507, -0.855, 8.34], [-9.924, 2.053, 8.383], [-7.089, 2.053, 8.383], [-4.253, 2.053, 8.383], [-9.924, -3.819, 8.383], [-7.089, -3.819, 8.383], [-9.924, 0.271, 8.871], [-7.089, 0.271, 8.871], [-4.253, 0.271, 8.871], [-1.418, 0.271, 8.871], [-12.76, 0.271, 8.871], [-5.676, -1.352, 10.2], [-2.846, -1.344, 10.181], [-5.669, 4.532, 10.176], [-11.34, -1.351, 10.187], [-8.503, -1.358, 10.199], [-5.695, -3.148, 10.706], [-8.532, 2.74, 10.638], [-5.658, 2.738, 10.614], [-2.813, 2.719, 10.662], [-8.506, -3.161, 10.73], [-4.257, -0.223, 10.721], [-1.416, -0.243, 10.726], [-12.762, -0.239, 10.736], [-9.928, -0.227, 10.72], [-7.091, -0.207, 10.71], [-11.379, 0.954, 11.297], [-8.536, 0.992, 11.218], [-5.652, 0.994, 11.202], [-2.799, 0.955, 11.257], [-8.511, -4.937, 11.35], [-4.283, -0.665, 12.552], [-1.447, -0.809, 12.506], [-12.75, -0.811, 12.53], [-9.905, -0.687, 12.518], [-7.086, -0.581, 12.512], [-11.363, 0.368, 13.089], [-8.511, 0.544, 13.031], [-5.642, 0.593, 13.025], [-2.835, 0.398, 13.037], [-8.519, -5.63, 13.12], [-4.48, -2.234, 13.844], [-7.363, 3.611, 13.938], [-4.162, 3.635, 13.944], [-9.657, -1.928, 13.963], [-6.936, -1.831, 13.93], [-9.974, 1.38, 13.828], [-7.092, 1.566, 13.676], [-4.152, 1.562, 13.647], [-9.923, -4.855, 14.097], [-7.113, -4.74, 14.042], [-6.981, 1.132, 15.805], [-8.89, 3.117, 16.021], [-9.987, 0.618, 15.857], [-11.204, -1.77, 16.03], [-10.816, 5.048, 15.957], [-12.015, 2.566, 15.868], [-13.025, 0.075, 15.891], [-14.302, -2.238, 16.036], [-13.864, 4.599, 16.022], [-15.124, 2.151, 15.86], [-16.148, -0.344, 15.866], [-18.19, 1.667, 15.781], [-5.448, 1.369, 18.104], [-7.353, 3.318, 18.119], [-8.512, 0.892, 18.123], [-9.686, -1.554, 18.156], [-9.227, 5.316, 18.088], [-10.424, 2.808, 18.102], [-11.589, 0.401, 18.113], [-12.773, -2.07, 18.154], [-12.283, 4.802, 18.108], [-13.481, 2.312, 18.081], [-14.665, -0.076, 18.096], [-16.555, 1.842, 18.08], [-6.983, 1.122, 20.339], [-8.873, 3.079, 20.339], [-10.054, 0.632, 20.339], [-11.236, -1.815, 20.339], [-10.763, 5.036, 20.339], [-11.945, 2.59, 20.339], [-13.126, 0.143, 20.339], [-14.308, -2.304, 20.339], [-13.835, 4.547, 20.339], [-15.017, 2.1, 20.339], [-16.198, -0.346, 20.339], [-18.089, 1.611, 20.339], [-5.447, 1.366, 22.562], [-7.337, 3.324, 22.562], [-8.519, 0.877, 22.562], [-9.7, -1.57, 22.562], [-9.228, 5.281, 22.562], [-10.409, 2.834, 22.562], [-11.59, 0.388, 22.562], [-12.772, -2.059, 22.562], [-12.299, 4.792, 22.562], [-13.481, 2.345, 22.562], [-14.662, -0.102, 22.562], [-16.553, 1.856, 22.562]]}, "notes_on_the_results": {"warnings": ["The ceramic's top, from which the height is taken, is at its highest O, and 0.53 Å above the bare face's. Of the atoms in its outer 1 Å, 4 of 10 O have risen by 0.11 to 0.53 Å, 5 of 5 Cu have risen by 0.79 to 0.91 Å, 1 of 5 Al has risen by 0.12 Å and 4 of 10 O have sunk by 0.12 to 0.14 Å. The rest have kept their heights within 0.1 Å.", "By PET-MAD's energies of known phases, these two would react, by 0.13 eV an atom. This is their contact before any new phase has grown."]}, "run_times": ["search of a film's placings with PET-MAD (128 atoms): 135 s on 16 vCPUs (AMD EPYC).", "r²SCAN+rVV10 relaxation of a slab, 5 runs (48 to 128 atoms): 52 to 1,043 s each on 16 vCPUs (AMD EPYC).", "r²SCAN+rVV10 levels of a slab (128 atoms): 114 s on 16 vCPUs (Intel Xeon)."]}